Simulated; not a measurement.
{"formula": "RbAgCrO4", "space_group": "P31c", "property": "refractive index and optical absorption", "method": {"name": "r²SCAN by independent particles, moved to HSE06's gap, without excitons, local fields, phonons or spin–orbit coupling", "program": "dft", "known_error": "In our tests on 54 crystals with direct gaps over 1.2 eV, it missed the refractive index measured below the gap by 3% on average, while Abbe numbers were about a quarter too high, and absorption near the edge was often only half the measured."}, "notes": ["The chromate ion also absorbs light below this gap, by an excitation within the ion, so the gap is no edge of absorption. The onsets and the Abbe number are then too high, and the index too low.", "The onsets share the error of HSE06's gap. We have no test on chromates, and in our tests on 35 oxides of other early transition metals with wide gaps, HSE06 lay 1.0 eV above the measured edge of absorption on average.", "Coordinates of k are in the reciprocal axes of the conventional cell.", "The remaining notes are on the crystal's structure and ground state.", "The gap in r²SCAN is typically 20 to 30% too narrow, by our tests."], "caution": "Some of these results are doubtful; see the notes after them.", "values": {"refractive_index_at_long_wavelengths": 1.97, "electronic_permittivity": 3.9, "refractive_index_at_589_nm": 2.08, "refractive_index_at_589_nm_by_polarisation": {"across c": 2.1, "along c": 2.03}, "birefringence_at_long_wavelengths": 0.039, "birefringence_at_589_nm": 0.069, "abbe_number": 12, "onset_of_direct_absorption_at_1_per_μm_eV": 3.58, "onset_above_band_gap_eV": 0.0, "onset_of_direct_absorption_at_10_per_μm_eV": 3.58, "direct_absorption_at_589_nm_per_μm": 0, "efficiency_of_an_ideal_solar_cell_0.5_μm_thick_by_direct_absorption_percent": 1.0}, "structure": {"cell": {"a": 5.648, "c": 9.281}, "sites": [["Rb", "2a", 0, 0, 0], ["Ag", "2b", "1/3", "2/3", 0.2273], ["Cr", "2b", "1/3", "2/3", 0.7997], ["O", "2b", "1/3", "2/3", 0.9759], ["O", "6c", 0.0806, 0.3712, 0.7418]], "relaxed_in": "r²SCAN", "starting_structure": "a calculated one, made by putting other elements into a structure from the Materials Project or the Crystallography Open Database and relaxing it with the learned potential PET-OMat"}, "ground_state": {"method": "r²SCAN", "program": "dft", "energy_above_hull_meV_per_atom": 24, "magnetic_order": "none"}, "notes_on_the_results": {"notes": ["Every transition is moved up by 1.14 eV, which makes the least direct gap 3.58 eV, as in HSE06. That is also its band gap, to within 0.02 eV.", "The transition across r²SCAN's least direct gap, at a point near k = (0.37, 0.25, 0.33), is weak: its Kane energy 2|p|²/m is 0.26 eV, as a mean over polarisations (0.38 across c and 0.03 along c). Several states lie at each end, and the Kane energy is summed over those at one end. The first transition at that point whose mean Kane energy is 1 eV or more lies 2.74 eV higher. But absorption is strong just above that gap, so the transition across the least direct gap doesn't describe the edge.", "Up to 11 eV, the mean ε₂, smoothed by 0.1 eV, has 7 peaks, of which the lowest in energy and the most prominent are 4.5 at 4.3 eV, 4.2 at 6.5 eV, 3.2 at 8.7 eV and 3.5 at 9.2 eV.", "Spin–orbit coupling, which is left out, narrows the least direct gap by 0.11 eV, and may move the onsets by as much."]}, "run_times": {"this_property": ["HSE06 single point with band energies (14 atoms, 48 k-points, bands at 6 k-points): 55 s on 16 vCPUs (Intel Xeon).", "r²SCAN single point with independent-particle optics (14 atoms, 75 k-points, 127 bands, k·p interpolation between the k-points): 56 s on 4 vCPUs (Intel Xeon).", "r²SCAN single point with independent-particle optics (14 atoms, 75 k-points, 1 k-point for the optics, 33 empty bands): 27 s on 4 vCPUs (Intel Xeon).", "Together these used 20 vCPU-minutes."]}}